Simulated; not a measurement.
{"formula": "Ag9Ge2O8I", "space_group": "C2/m", "property": "plasma frequency and Fermi velocity", "method": {"name": "r²SCAN", "program": "The DFT code and BoltzTraP2 26.3.1", "known_error": "In our tests on 28 metals, its plasma frequencies missed the measured ones by 13% in the median and were mostly too high, most of all in the magnets Fe and FeSn, at 1.7 and 2.6 times the measured."}, "notes": ["BoltzTraP2 interpolated the bands from 524 irreducible k-points. The sums over the Fermi surface are at 300 K, without spin–orbit coupling. The plasma frequency is Drude's, unscreened. All electrons are taken to have one mean free path λ, which isn't calculated. Correlations that make electrons heavier are left out.", "The remaining notes are on the crystal's structure and ground state.", "r²SCAN puts Cu's and Ag's filled d levels too high, so such a compound's gap is typically 0.8 to 1.5 eV too narrow, and can close."], "caution": "Some of these results are doubtful; see the notes after them.", "structure": {"cell": {"a": 17.895, "b": 6.756, "c": 5.701, "beta": 105.51}, "sites": [["Ag", "2a", 0, 0, 0], ["Ag", "4h", 0, 0.2291, 0.5], ["Ag", "4i", 0.3065, 0, 0.2821], ["Ag", "8j", 0.1771, 0.2762, 0.2886], ["Ge", "4i", 0.1566, 0, 0.7781], ["O", "4i", 0.1243, 0, 0.0429], ["O", "4i", 0.2588, 0, 0.8722], ["O", "8j", 0.1239, 0.2113, 0.5988], ["I", "2b", 0, 0.5, 0]], "relaxed_in": "r²SCAN", "starting_structure": "a calculated one from the Materials Project"}, "values": {"plasma_frequency_eV": 0.49, "rms_fermi_velocity_1e5_m_per_s": 1.93, "resistivity_times_mean_free_path_1e-16_ohm_m2": 492, "lowest_plasma_frequency_eV": 0.43, "highest_plasma_frequency_eV": 0.52, "resistivity_times_mean_free_path_along_best_axis_1e-16_ohm_m2": 404, "resistivity_times_mean_free_path_along_worst_axis_1e-16_ohm_m2": 641}, "ground_state": {"method": "r²SCAN", "program": "dft", "energy_above_hull_meV_per_atom": 11, "magnetic_order": "none"}, "notes_on_the_results": {"notes": ["The plasma frequency is 0.52 eV at 23° from [10−1], 0.51 along b and 0.43 at 33° from [101], with a root mean square of 0.49. On their own k-mesh, these sums have 0.040 states per eV and atom at the Fermi level.", "The resistivity times λ is 404 × 10⁻¹⁶ Ω m² along b, 486 at 22° from [10−1] and 641 at 34° from [101], with a harmonic mean of 492.", "In this method it has few carriers, whose number rests on a slight overlap of the bands, so these figures are only rough."]}, "run_times": {"this_property": ["r²SCAN single point with band energies, 5 runs (20 atoms, 147 k-points): from 19 s (bands at 66 k-points) to 69 s (bands at 320 k-points) on 16 vCPUs, summing to 4.0 min.", "BoltzTraP2, band interpolation and Boltzmann transport, 3 runs (20 atoms, 4 bands): from 2 s (66 irreducible k-points) to 3 s (524 irreducible k-points) on 4 vCPUs (Intel Xeon), summing to 7 s.", "Together these used 65 vCPU-minutes."]}}